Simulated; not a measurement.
{"formula": "CrSO4·5H2O", "space_group": "P-1", "property": "orbital make-up of the electronic states", "method": {"name": "r²SCAN+U+rVV10 (U = 1 eV on Cr), with Löwdin's projections of the states", "program": "our DFT code", "known_error": "In our tests on eleven compounds of Cr to Ni, VASP's U, which acts on other orbitals than our DFT code's, gave the d states 1 to 9 points more of the valence edge, in one made the lowest empty state another band's, and moved the d states' centre up by up to 0.4 eV and the anion's p down by up to 0.6 in the five where those were compared, while another choice of orbitals often changes a share by 10 to 60% of itself."}, "notes": ["Our DFT code projects the states on free atoms' orbitals, made orthogonal by Löwdin's method, and our own script averages over energy, so counts and shares are approximate.", "A shell's centre is the mean energy of the middle 80% of its filled states, over all its element's atoms, and its marks are the means around their 10% and 90% points. Its count includes its share of the bonds, so a formally empty shell has one too.", "Energies are from the valence-band top, and states are counted down to −12 eV. A shell may have gaps between its marks, so its centre is a mean and needn't be a level. Weight in a distant band can pull a mark far out, and the centre too.", "The U lowers the filled states of the shell that it acts on and raises the empty ones, so these figures depend on its size.", "The shares of the highest filled and the lowest empty state are means over any states that are degenerate with them. Those within 0.3 eV can differ, since a flatter band nearby can outweigh that state.", "The rest of the states lies in shells that aren't named, such as most elements' outer s, or in no orbital, as between the atoms. Most metals' empty p shells aren't projected on, so their neighbours' counts and shares take in part of that weight.", "The remaining notes are on the crystal's structure and ground state.", "In our tests on oxides, the gap in r²SCAN with a U missed measured ones by 0.5 eV on average, and was about as often too wide as too narrow.", "r²SCAN+U+rVV10 can choose the wrong magnetic order, or give one to a crystal that really has none."], "caution": "Some of these results are doubtful; see the notes after them.", "structure": {"cell": {"a": 6.025, "b": 6.084, "c": 10.613, "alpha": 77.09, "beta": 82.73, "gamma": 72.21}, "sites": [["Cr", "1a", 0, 0, 0], ["Cr", "1g", 0, 0.5, 0.5], ["H", "2i", 0.0968, 0.1746, 0.7076], ["H", "2i", 0.117, 0.3173, 0.1008], ["H", "2i", 0.1608, 0.6291, 0.8777], ["H", "2i", 0.2285, 0.7966, 0.5145], ["H", "2i", 0.2484, 0.6147, 0.6481], ["H", "2i", 0.2905, 0.9039, 0.3051], ["H", "2i", 0.3264, 0.1016, 0.3668], ["H", "2i", 0.3419, 0.1599, 0.6286], ["H", "2i", 0.3528, 0.1791, 0.8707], ["H", "2i", 0.4368, 0.895, 0.8898], ["S", "2i", 0.3777, 0.5123, 0.2152], ["O", "2i", 0.0175, 0.7351, 0.9102], ["O", "2i", 0.146, 0.6983, 0.5776], ["O", "2i", 0.1713, 0.1988, 0.621], ["O", "2i", 0.2048, 0.7479, 0.1895], ["O", "2i", 0.305, 0.0342, 0.9], ["O", "2i", 0.3371, 0.3909, 0.3494], ["O", "2i", 0.3641, 0.3702, 0.1216], ["O", "2i", 0.3631, 0.9302, 0.3754], ["O", "2i", 0.3834, 0.4547, 0.7989]], "relaxed_in": "r²SCAN+U+rVV10 (U = 1 eV on Cr)", "starting_structure": "a calculated one from the Materials Project"}, "values": {"filled_shells": {"Cr 3d": {"electrons_per_atom": 4.4, "centre_eV": -1.77, "lower_mark_eV": -6.3, "upper_mark_eV": -0.1}, "H 1s": {"electrons_per_atom": 0.3, "centre_eV": -9.87, "lower_mark_eV": -10.8, "upper_mark_eV": -7.1}, "S 3p": {"electrons_per_atom": 1.2, "centre_eV": -8.83, "lower_mark_eV": -10.2, "upper_mark_eV": -6.7}, "O 2p": {"electrons_per_atom": 4.9, "centre_eV": -6.28, "lower_mark_eV": -10.2, "upper_mark_eV": -3.6}}, "shares_within_0.3_eV_of_the_valence_band_top_percent": {"Cr 3d": 79, "O 2p": 12, "S 3p": 1, "the rest": 8}, "shares_within_0.3_eV_of_the_conduction_band_bottom_percent": {"Cr 3d": 76, "O 2p": 12, "H 1s": 1, "the rest": 10}, "shares_of_the_highest_filled_state_percent": {"Cr 3d": 77, "O 2p": 14, "S 3p": 1, "the rest": 8}, "shares_of_the_lowest_empty_state_percent": {"Cr 3d": 76, "O 2p": 10, "H 1s": 2, "the rest": 12}, "other_spins_edge_below_the_valence_band_top_eV": 3.25, "other_spins_edge_above_the_conduction_band_bottom_eV": 0.33, "top_and_bottom_have_opposite_spins": false}, "ground_state": {"method": "r²SCAN+U+rVV10", "program": "our DFT code", "energy_above_hull_meV_per_atom": 45, "magnetic_order": "ferromagnetic", "kind_of_order_is_decided_in_this_method": false}, "notes_on_the_results": {"notes": ["What a shell has below the lowest energy that is counted, as in the 2s bands of N, O and F, is left out, so its count can be short. That limit may run through a band here, so the marks and centres of H 1s, S 3p and O 2p may depend on it.", "The remaining notes are on the crystal's structure and ground state.", "The magnetic order is undecided, since the lowest states are too close to rank with confidence.", "The electrons with a U may settle in several states, and this is the lowest that a search found in this cell."]}, "run_times": {"this_property": ["Our DFT code, r²SCAN+U+rVV10 single point with density of states (42 atoms, 75 k-points, 600-point k-mesh for the density of states, spin-polarised): 4.3 min on 16 vCPUs (AMD EPYC)."]}}